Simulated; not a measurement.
{"formula": "Ac2PtO4", "space_group": "Cmce", "property": "orbital make-up of the electronic states", "method": {"name": "r²SCAN, with Löwdin's projections of the states", "program": "our DFT code", "known_error": "In our tests on 61 crystals, our DFT code and VASP agreed within 0.05 eV on a centre and 1 point on a share nine times in ten, but another choice of orbitals often changes a share by 10 to 60% of itself, and typically moves a centre by 0.1 eV, or by 0.3 for an early metal's d and 0.7 for a metal's p."}, "notes": ["Our DFT code projects the states on free atoms' orbitals, made orthogonal by Löwdin's method, and our own script averages over energy, so counts and shares are approximate.", "A shell's centre is the mean energy of the middle 80% of its filled states, over all its element's atoms, and its marks are the means around their 10% and 90% points. Its count includes its share of the bonds, so a formally empty shell has one too.", "What a shell has below the lowest energy that is counted, as in the 2s bands of N, O and F, is left out, so its count can be short.", "Energies are from the valence-band top, and states are counted down to −12 eV. A shell may have gaps between its marks, so its centre is a mean and needn't be a level. Weight in a distant band can pull a mark far out, and the centre too.", "The shares of the highest filled and the lowest empty state are means over any states that are degenerate with them. Those within 0.3 eV can differ, since a flatter band nearby can outweigh that state.", "The rest of the states lies in shells that aren't named, such as most elements' outer s, or in no orbital, as between the atoms. Most metals' empty p shells aren't projected on, so their neighbours' counts and shares take in part of that weight.", "The d shell of Ac is wide enough to take in part of the neighbours' states, so its weight in the filled states can be too high.", "The f shell of Ac is empty in the free atom, so its count is mixed in from other states, and its weight in the filled states depends much on the projection.", "These states are calculated without spin–orbit coupling, which would split Pt 5d."], "caution": "The crystal's structure or ground state is in some doubt; see the notes after the results.", "values": {"filled_shells": {"Pt 5d": {"electrons_per_atom": 8.3, "centre_eV": -2.51, "lower_mark_eV": -5.5, "upper_mark_eV": -0.4}, "Ac 6d": {"electrons_per_atom": 1.1, "centre_eV": -2.58, "lower_mark_eV": -4.8, "upper_mark_eV": -1.3}, "Ac 5f": {"electrons_per_atom": 0.4, "centre_eV": -1.99, "lower_mark_eV": -4.9, "upper_mark_eV": -0.9}, "O 2p": {"electrons_per_atom": 4.7, "centre_eV": -2.51, "lower_mark_eV": -5.4, "upper_mark_eV": -0.8}}, "shares_within_0.3_eV_of_the_valence_band_top_percent": {"Pt 5d": 50, "O 2p": 45, "Ac 5f": 2, "Ac 6d": 2, "the rest": 1}, "shares_within_0.3_eV_of_the_conduction_band_bottom_percent": {"Pt 5d": 60, "O 2p": 29, "Ac 6d": 2, "Ac 5f": 1, "the rest": 9}, "shares_of_the_highest_filled_state_percent": {"Pt 5d": 49, "O 2p": 46, "Ac 5f": 2, "Ac 6d": 1, "the rest": 2}, "shares_of_the_lowest_empty_state_percent": {"Pt 5d": 59, "O 2p": 31, "Ac 6d": 4, "Ac 5f": 1, "the rest": 6}}, "structure": {"cell": {"a": 13.671, "b": 5.817, "c": 5.816}, "sites": [["Pt", "4a", 0, 0, 0], ["Ac", "8d", 0.3478, 0, 0], ["O", "8e", 0.25, 0.2451, 0.25], ["O", "8f", 0, 0.205, 0.705]], "relaxed_in": "r²SCAN", "starting_structure": "a calculated one from the Alexandria database"}, "ground_state": {"method": "r²SCAN", "program": "our DFT code", "energy_above_hull_meV_per_atom": 32, "magnetic_order": "none"}, "notes_on_the_results": {"notes": ["The remaining notes are on the crystal's structure and ground state.", "In our tests on compounds of Rh, Ir, Pd, Pt or Au with oxygen or a halogen, so narrow a gap in r²SCAN was typically 45 to 65% narrower than HSE06's, which may itself be too wide."]}, "run_times": {"this_property": ["Our DFT code, r²SCAN single point with density of states (14 atoms, 180 k-points, 1,210-point k-mesh for the density of states): 63 s on 16 vCPUs (Intel Xeon)."]}}